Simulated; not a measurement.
{"formula": "Ho(SeO3)F", "space_group": "P2_1/c", "property": "refractive index and optical absorption", "method": {"name": "r²SCAN by independent particles, moved to HSE06's gap, without excitons, local fields, phonons or spin–orbit coupling", "program": "our DFT code"}, "notes": ["Local fields, which are strong in a molecule or a molecular ion, would lower the index most along its bonds, and can halve the birefringence. The 4f electrons of Ho are held in the core, so every transition from or to them is missing, and the real crystal can absorb light below these onsets.", "Coordinates of k are in the reciprocal axes of the conventional cell.", "The remaining notes are on the crystal's structure and ground state.", "Ho is calculated as trivalent, with its 4f electrons held in the core, so their moment and levels are left out. Its PAW file is pslibrary's, regenerated with an added f projector that was set by agreement with VASP.", "The gap in r²SCAN is usually too narrow, but the 4f levels that are left out, above all Pr's and Tb's, can really lie inside a wide gap, and make the real one narrower still."], "caution": "The crystal's structure or ground state is in some doubt; see the notes after the results.", "structure": {"cell": {"a": 6.551, "b": 6.869, "c": 7.139, "beta": 98.76}, "sites": [["Ho", "4e", 0.1386, 0.141, 0.3241], ["Se", "4e", 0.353, 0.6183, 0.2898], ["O", "4e", 0.1755, 0.0322, 0.649], ["O", "4e", 0.178, 0.6943, 0.7803], ["O", "4e", 0.4854, 0.1849, 0.3606], ["F", "4e", 0.1649, 0.1169, 0.0247]], "relaxed_in": "r²SCAN", "starting_structure": "a calculated one from the Materials Project"}, "values": {"refractive_index_at_long_wavelengths": 1.85, "electronic_permittivity": 3.42, "refractive_index_at_589_nm": 1.88, "refractive_index_at_589_nm_by_polarisation": {"at 22° from c": 1.79, "along b": 1.88, "at 13° from a": 1.96}, "birefringence_at_long_wavelengths": 0.155, "birefringence_at_589_nm": 0.164, "abbe_number": 45, "onset_of_direct_absorption_at_1_per_μm_eV": 6.02, "onset_above_band_gap_eV": 0.16, "onset_of_direct_absorption_at_10_per_μm_eV": 6.09, "direct_absorption_at_589_nm_per_μm": 0, "efficiency_of_an_ideal_solar_cell_0.5_μm_thick_by_direct_absorption_percent": 0.0}, "ground_state": {"method": "r²SCAN", "program": "our DFT code", "energy_above_hull_meV_per_atom": 0, "magnetic_order_without_4f_moments": "none"}, "notes_on_the_results": {"notes": ["Every transition is moved up by 1.03 eV, which makes the least direct gap 6.02 eV, as in HSE06. The band gap in HSE06 is 5.86 eV, and without phonons nothing is absorbed between the two.", "The transition across r²SCAN's least direct gap, at a point near k = (0.06, 0.37, 0.25), is weak: its Kane energy 2|p|²/m is 0.05 eV, as a mean over polarisations. The first transition at that point whose mean Kane energy is 1 eV or more lies 0.06 eV higher. But absorption is strong just above that gap, so the transition across the least direct gap doesn't describe the edge.", "Some polarisation reaches 1 per μm at 6.02 eV, and at 6.12 eV all of them do, a spread of 0.10 eV. The first polarisation lies along b and the last at 3° from a, 90° apart.", "Up to 13 eV, the mean ε₂, smoothed, has peaks of 3.6 at 7.7 eV, 4.0 at 9.7 eV and 4.1 at 11.5 eV.", "The onsets share the error of HSE06's gap. In our tests on crystals other than halides to which it gave 4 to 6 eV, HSE06 missed 14 measured band gaps by 0.4 eV on average, nearly always too narrow, and 28 edges of absorption by as much, either way.", "The remaining notes are on the crystal's structure and ground state.", "Learned potentials relaxed some other structures of this formula and put them higher, and DFT didn't calculate them, so one may still be lower."], "on_the_method": {"known_error": "We have no test with 4f electrons held in the core, and in our tests on 54 other crystals with direct gaps over 1.2 eV, it missed the refractive index measured below the gap by 3% on average."}}, "run_times": {"this_property": ["Our DFT code, HSE06 single point with band energies (24 atoms, 3×3×3 k-mesh, bands at 10 k-points): 4.6 min on 16 vCPUs (AMD EPYC).", "Our DFT code, r²SCAN single point with independent-particle optics, 2 runs (24 atoms, 60 k-points): 39 s (1 k-point for the optics, 65 empty bands) and 11 min (90 empty bands) on 4 vCPUs (AMD EPYC).", "Together these used 2.0 vCPU-hours."]}}